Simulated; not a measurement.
{"formula": "Na5Cr(PO4)2F2", "space_group": "P-3", "property": "Bader charges", "method": {"name": "r²SCAN+U (U = 1 eV on Cr), with Bader's analysis of the density", "program": "our DFT code", "known_error": "In our tests on over 100 crystals, our DFT code's and VASP's mean charges of an element differed by 0.01 e in the median, and by about 0.3 e at most, in perchlorates, where our DFT code's match a calculation with all the electrons."}, "notes": ["Sites are numbered by element in the order of the structure's list, and are given only where an element's atoms differ by 0.05 e or more.", "A Bader charge is not an oxidation state: in a salt it's usually smaller, and in an alloy it also counts how the atoms share the space.", "Our own script averages the atoms' charges, and gives any maximum of the density on a bond between two like atoms of a non-metal or metalloid to those atoms.", "The remaining notes are on the crystal's structure and ground state.", "A measured crystal that otherwise matches it is reported with a distortion to a lower symmetry, which the calculated one lacks.", "In our tests on oxides, the gap in r²SCAN with a U missed measured ones by 0.5 eV on average, and was about as often too wide as too narrow.", "r²SCAN+U can choose the wrong magnetic order, or give one to a crystal that really has none."], "caution": "The crystal's structure or ground state is in some doubt; see the notes after the results.", "structure": {"cell": {"a": 10.545, "c": 6.651}, "sites": [["Na", "1a", 0, 0, 0], ["Na", "1b", 0, 0, 0.5], ["Na", "2d", "1/3", "2/3", 0.0732], ["Na", "2d", "1/3", "2/3", 0.5082], ["Na", "3e", 0.5, 0, 0], ["Na", "6g", 0.1427, 0.3152, 0.2611], ["Cr", "3f", 0.5, 0, 0.5], ["P", "6g", 0.1832, 0.369, 0.7511], ["O", "6g", 0.0735, 0.6519, 0.7128], ["O", "6g", 0.0932, 0.2012, 0.7445], ["O", "6g", 0.1374, 0.434, 0.5741], ["O", "6g", 0.1711, 0.4311, 0.9521], ["F", "6g", 0.1404, 0.6236, 0.2983]], "relaxed_in": "r²SCAN+U (U = 1 eV on Cr)", "starting_structure": "a measured one from the Crystallography Open Database"}, "values": {"mean_charges_e": {"Na": 0.89, "Cr": 1.99, "P": 3.87, "O": -1.57, "F": -0.8}, "charges_of_unlike_sites_e": {"O1": -1.54, "O2": -1.61, "O3": -1.54, "O4": -1.6}, "mean_basin_volumes_Å3": {"Na": 8.4, "Cr": 7.6, "P": 2.9, "O": 16.3, "F": 13.9}}, "ground_state": {"method": "r²SCAN+U", "program": "our DFT code", "energy_above_hull_meV_per_atom": 0, "magnetic_order": "ferromagnetic", "kind_of_order_is_decided_in_this_method": false}, "notes_on_the_results": {"notes": ["The remaining notes are on the crystal's structure and ground state.", "The crystal's relaxation began in space group P3 with 54 atoms in the primitive cell, and ended within 0.03 Å of the higher symmetry of space group P-3.", "The magnetic order is undecided, since the lowest states are too close to rank with confidence."]}, "run_times": {"this_property": ["Our DFT code, r²SCAN+U single point with Bader charges (54 atoms, 72 k-points, spin-polarised): 1.9 min on 16 vCPUs (AMD EPYC)."]}}